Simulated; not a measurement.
{"formula": "La3(SeO3)4F", "space_group": "P6_3mc", "property": "spin–orbit splittings at the band edges", "method": {"name": "r²SCAN with spin–orbit coupling", "program": "dft", "known_error": "In our tests on 11 semiconductors with no atom heavier than tellurium, r²SCAN's split-off energies were typically 5% under the measured ones (in Carrier and Wei, arXiv:cond-mat/0403409), while its gaps are usually too narrow, and its spin splittings have had only one test against measurement (Sakano et al., arXiv:1205.3005)."}, "notes": ["The bands, and so the gap, were made self-consistent with spin–orbit coupling, with no atom moved.", "Coordinates of k are in the reciprocal axes of the conventional cell.", "The remaining notes are on the crystal's structure and ground state.", "The gap in r²SCAN is typically 20 to 30% too narrow, by our tests."], "values": {"r²SCAN_gap_without_the_coupling_eV": 4.68, "r²SCAN_gap_with_the_coupling_eV": 4.68, "valence_top_at": "near k = (0.17, 0.17, 0)", "conduction_bottom_at": "A", "valence_spin_splitting_meV": 9, "conduction_spin_splitting_meV": 0}, "structure": {"cell": {"a": 10.752, "c": 7.313}, "sites": [["La", "6c", 0.4638, 0.5362, 0], ["Se", "2b", "1/3", "2/3", 0.4265], ["Se", "6c", 0.1567, 0.8433, 0.7675], ["O", "6c", 0.1818, 0.8182, 0.9912], ["O", "6c", 0.4157, 0.5843, 0.3222], ["O", "12d", 0.0841, 0.414, 0.6974], ["F", "2b", "1/3", "2/3", 0.9572]], "relaxed_in": "r²SCAN", "starting_structure": "a guess, made by putting other elements into another crystal's structure, and relaxing or resizing it with learned potentials"}, "ground_state": {"method": "r²SCAN", "program": "dft", "energy_above_hull_meV_per_atom": 0, "magnetic_order": "none"}, "notes_on_the_results": {"notes": ["Without the coupling, neither edge is a threefold level that lies clear of the other bands, so no split-off energy is given.", "Spins at the valence edge: the band's two branches lie 8.8 meV apart. The edge lies 0.195 Å⁻¹ from M, where time reversal makes them meet, and 14 meV higher than the band there. That is more than the splitting, so the edge has been moved by something else, and no linear coefficient describes it.", "Spins at the conduction edge: the band's two branches lie within 1 meV of each other. At A the level is fourfold, or nearly, so no one linear coefficient describes it."]}, "run_times": {"this_property": ["r²SCAN+SOC single point with band energies (40 atoms, 36 k-points, with a search for the band edges over many further k-points): 4.0 min on 16 vCPUs (AMD EPYC)."]}}